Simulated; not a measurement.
{"formula": "Rb2PuI4Br2", "space_group": "C2/m", "property": "effective masses", "method": {"name": "r²SCAN+rVV10 without spin–orbit coupling or phonons, as the bare bands' conductivity masses, averaged over each edge's carriers at 300 K", "program": "The DFT code and BoltzTraP2 26.3.1", "known_error": "We have no test on magnets or on bands as narrow as its electrons', whose masses depend strongly on the functional, and whose real carriers often hop as small polarons."}, "notes": ["A carrier's mass is the harmonic mean over directions.", "The distance to the next band is the least at one k-point, among the states within 0.1 eV of the edge.", "The masses are averaged over magnetic domains.", "The moments are held in their order, which a real crystal may have lost at 300 K. Another order, even of nearly the same energy, can halve or double a heavy mass.", "Values are capped at 50 mₑ. A heavier mass is only rough, and the interpolation's noise can make it far too light.", "In reality an actinide's 5f bands are much changed by spin–orbit coupling and by correlation, which are left out, so the figures for any edge that is made of them are only a rough guide.", "The remaining notes are on the crystal's structure and ground state.", "A partly filled 5f shell has several states in r²SCAN, and a calculation can end in one that is up to 0.1 eV per atom above the lowest, with another gap and another ranking of the magnetic orders.", "r²SCAN puts the filled 5f levels of plutonium too high and the empty ones too low, so the real gap may be much wider than r²SCAN's, as it was by 1.5 to 2 eV in our tests of three dioxides.", "r²SCAN+rVV10 can choose the wrong magnetic order, or give one to a crystal that really has none."], "caution": "Some of these results are doubtful; see the notes after them.", "structure": {"cell": {"a": 13.739, "b": 8.14, "c": 8.466, "beta": 129.31}, "sites": [["Rb", "4i", 0.2496, 0, 0.7783], ["Pu", "2a", 0, 0, 0], ["I", "8j", 0.0361, 0.2537, 0.2886], ["Br", "4i", 0.2512, 0, 0.1876]], "relaxed_in": "r²SCAN+rVV10", "starting_structure": "a calculated one from the Alexandria database"}, "values": {"electron_mass_mₑ": 40, "electron_masses_by_direction_mₑ": {"at 2° from a": 19, "along b": "over 50", "at 2° from the normal to the ab plane": "over 50"}, "electron_density_of_states_mass_mₑ": 13, "effective_density_of_conduction_states_at_300_K_per_cm3": 1.2e+21, "distance_to_the_next_conduction_band_of_its_spin_eV": 0.19, "hole_mass_mₑ": 1.2, "hole_masses_by_direction_mₑ": {"along b": 0.6, "at 2° from c": 1.2, "at 2° from the normal to the bc plane": 13}, "hole_density_of_states_mass_mₑ": 2.0, "effective_density_of_valence_states_at_300_K_per_cm3": 6.9e+19, "distance_to_the_next_valence_band_of_its_spin_eV": 0.05}, "ground_state": {"method": "r²SCAN+rVV10", "program": "dft", "energy_above_hull_meV_per_atom": 23, "magnetic_order": "antiferromagnetic"}, "notes_on_the_results": {"notes": ["Electrons: 19.2 mₑ at 2° from a, 56 along b and 220 at 2° from the normal to the ab plane, with a harmonic mean of 40.2. Their density-of-states mass, with all bands and valleys, is 12.9 mₑ. At the edge's own wavevector, the next band of its spin lies 0.27 eV higher. Among the states within 0.1 eV of the edge, that vertical distance falls to about 0.19 eV.", "The gap of these bands, 0.71 eV, is well under HSE06's, 1.49, so their edges may be other states than the real ones, or have other shapes.", "The magnetic cell is twice as large as the crystal's primitive cell. That folds the bands, so the next band can be the same one, brought from another wavevector.", "The remaining notes are on the crystal's structure and ground state.", "The ground state's moments on plutonium are the spins alone, without the orbital moments that spin–orbit coupling brings. The real moments on plutonium, and their order, may be quite different, or they may vanish."]}, "run_times": {"this_property": ["r²SCAN+rVV10 single point with band energies, 6 runs (18 atoms, 64 k-points, spin-polarised): from 80 s (bands at 14 k-points) to 10 min (bands at 298 k-points) on 16 vCPUs, summing to 32 min.", "BoltzTraP2, band interpolation and Boltzmann transport (18 atoms, 20 bands, 578 irreducible k-points): 35 s on 4 vCPUs (AMD EPYC).", "Together these used 8.6 vCPU-hours."]}}